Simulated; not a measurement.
{"formula": "TiTe2", "space_group": "P-3m1", "property": "phonon-limited electrical resistivity", "method": {"name": "Harmonic phonons and their coupling to the electrons by linear response in PBEsol, with spin–orbit coupling, and then the Boltzmann equation, whose result our own script scales to the converged plasma energy", "program": "dft", "known_error": "In our tests on 16 heavy metals it gave 0.6 to 1.3 times the measured resistivities, and typically 0.85 times."}, "notes": ["The mesh of phonons stands for a supercell 11 Å wide. The electrons' smearing of 0.4 eV, with which the phonons were calculated, can hide a weak charge-density wave. For the sums over the Fermi surface, the phonons and their coupling were interpolated onto a much denser mesh.", "The resistivity that is given without an axis is the inverse of the conductivity's mean over directions, the mean free path is a mean too, and the plasma energy a root mean square.", "In our tests on 19 superconductors, which were without spin–orbit coupling, λ in PBEsol missed the value inferred from experiment by a factor of 1.4 on average.", "It's in PBEsol since the DFT code's linear response in r²SCAN doesn't take spin–orbit coupling."], "caution": "Some of these results are doubtful; see the notes after them.", "values": {"resistivity_300K_microohm_cm": 48, "resistivity_by_axis_300K_microohm_cm": {"a": 39, "c": 94}, "resistivity_rise_300K_percent_per_K": 0.36, "resistivity_77K_microohm_cm": 7.8, "resistivity_of_8nm_wire_along_best_of_three_axes_300K_microohm_cm": null, "current_weighted_mean_free_path_300K_nm": 5.1, "drude_lifetime_300K_fs": 9.4, "electronic_thermal_conductivity_by_wiedemann_franz_300K_W_per_m_K": 15, "plasma_energy_eV": 3.3, "plasma_energy_by_axis_eV": {"a": 3.8, "c": 2.0}, "root_mean_square_fermi_speed_1e6_m_per_s": 0.45, "states_of_both_spins_at_fermi_level_per_eV_per_atom": 0.53, "electron_phonon_coupling_lambda": 0.37, "transport_electron_phonon_coupling": 0.47, "phonon_energy_below_which_half_of_the_transport_coupling_lies_meV": 16, "phonon_energy_below_which_half_of_the_resistivity_at_77K_lies_meV": 15}, "measured": ["Measured: resistivity 439 μΩ cm (single crystal, 295 K)."], "structure": {"cell": {"a": 3.78, "c": 6.622}, "sites": [["Ti", "1a", 0, 0, 0], ["Te", "2d", "1/3", "2/3", 0.2565]], "relaxed_in": "r²SCAN+rVV10", "starting_structure": "a measured one from the Crystallography Open Database"}, "ground_state": {"method": "r²SCAN+rVV10", "program": "dft", "energy_above_hull_meV_per_atom": 0, "magnetic_order": "none"}, "notes_on_the_results": {"notes": ["A separate calculation in r²SCAN, without spin–orbit coupling, gave 88 μΩ cm at 300 K, so either value may be well off.", "The values aren't for the structure given, but for the one to which it relaxes again in PBEsol without dispersion forces or spin–orbit coupling, where its volume is 7.0% smaller.", "In μΩ cm, the resistivity is 1207 times the transport coupling, λ_tr, over the square of the plasma energy in eV, times 0.96 for how fully 300 K excites the phonons, and times 0.96 for the rest: the current favours the states that scatter least, and the bands change within kT of the Fermi level. The rise with temperature and the value at 77 K are by Ziman's formula, which at 77 K lay 10 to 80% above the full Boltzmann equation in our tests.", "A square wire 8 nm wide along a, the best of three directions at right angles, would have 55.9 μΩ cm, if its walls scatter every electron diffusely. That isn't converged, so it isn't among the values.", "The mean free path isn't scaled to the converged plasma energy, and its convergence with the mesh for the Fermi surface wasn't checked. With an eighth of the points on the mesh for the Fermi surface, the resistivity comes out 12% lower, and changes by up to 13% along single directions, and the wire's differs by 49%. That is usually mostly the coarser mesh's own error, and no error bar. The full mesh's density of states is within 3% of the converged one. The phonons' own mesh wasn't refined. At q = (0.5, 0, 0) and q = (0.5, 0, 0.5) in the reciprocal axes of the cell that is given, where a distortion would double the primitive cell, the phonons are merely interpolated, so an instability there could be missed.", "The remaining notes are on the crystal's structure and ground state.", "Only estimates put some other structures of this formula higher, so one may still be lower. They rest on stored DFT results in the DFT code's r²SCAN, shifted by a fit to the scale of the DFT code's r²SCAN+rVV10. Only the shift depends on structures that a learned potential relaxed."]}, "run_times": {"this_property": ["PBEsol single point (3 atoms, 144 k-points): 6 s on 4 vCPUs (AMD EPYC).", "PBEsol relaxation (3 atoms, 576 k-points, 7 steps): 15 s on 4 vCPUs (AMD EPYC).", "PBEsol relaxation (3 atoms, 3,564 k-points, 5 steps): 12 s on 16 vCPUs (AMD EPYC).", "PBEsol+SOC DFPT electron–phonon coupling with its ground state, Boltzmann resistivity and Eliashberg equations (3 atoms, 486 k-points, 18-point q-mesh, 9,216-point fine k- and q-mesh): 20 min on 60 vCPUs (Intel Xeon).", "Together these used 20 vCPU-hours."]}}